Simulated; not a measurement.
{"formula": "In2S3", "space_group": "R-3", "property": "band gap", "method": {"name": "HSE06, without phonons or spin–orbit coupling, but for the values that name the coupling", "program": "dft", "known_error": "In our tests on 150 semiconductors to which it gave 1 to 4 eV, HSE06 missed the measured gap by 0.3 eV on average, and was up to about 1 eV too narrow in ionic ones."}, "notes": ["HSE06's band edges were sought on its k-mesh, at points where the ground state's bands lie at or near their edges, and where its own levels pointed to a narrower gap. So a place that symmetry doesn't fix is usually taken from those bands, and is only rough.", "Coordinates of k are in the reciprocal axes of the conventional cell."], "values": {"band_gap_eV": 1.41, "gap_type": "indirect", "valence_top_at": "near k = (0.17, 0.15, 0.09)", "conduction_bottom_at": "Γ", "least_direct_gap_eV": 1.56, "least_direct_gap_at": "Γ", "band_gap_with_spin_orbit_eV": 1.41}, "measured": ["Measured on In2S3 (I41/amd): band gap 2.12 eV (powder, optical characterisation).", "Measured on In2S3 (I41/amd): band gap 2.1 eV.", "Measured on In2S3 (β, I41/amd): smallest direct gap 2.03 eV (300 K, optical).", "Measured on In2S3 (β, tetragonal, spinel type, I41/amd): smallest direct gap 2.03 eV."], "structure": {"cell": {"a": 6.56, "c": 18.599}, "sites": [["In", "3a", 0, 0, 0], ["In", "3b", 0, 0, 0.5], ["In", "6c", 0, 0, 0.1847], ["S", "18f", 0.0136, 0.3612, 0.7557]], "relaxed_in": "r²SCAN", "starting_structure": "a calculated one from the Open Quantum Materials Database"}, "ground_state": {"method": "r²SCAN", "program": "dft", "energy_above_hull_meV_per_atom": 43, "band_gap_eV": 1.01, "magnetic_order": "none"}, "notes_on_the_results": {"notes": ["Spin–orbit coupling doesn't change the gap in r²SCAN on this structure, and so is taken not to change HSE06's.", "The remaining notes are on the crystal's structure and ground state.", "The crystal lies 43 meV per atom above another structure of this formula, a measured one (COD 4000813) in space group I4_1/amd."]}, "run_times": {"this_property": ["HSE06 single point with band energies (10 atoms, 4×4×4 k-mesh, bands at 2 k-points): 22 s on 16 vCPUs (AMD EPYC).", "r²SCAN+SOC single point with band energies (10 atoms, 50 k-points, with a search for the band edges over many further k-points): 8 s on 16 vCPUs (AMD EPYC).", "Together these used 8.0 vCPU-minutes.", "Of these, the runs added for a study of the band edges with spin–orbit coupling (methods run: r²SCAN+SOC) used 2.1 vCPU-minutes.", "A calculation may also rest on runs that weren't added for it."]}}